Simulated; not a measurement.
{"formula": "KFeBP2O8(OH)", "space_group": "P2_1/c", "property": "altermagnetism and spin splitting", "method": {"name": "r²SCAN+U (U = 2.5 eV on Fe)", "program": "dft", "known_error": "Its classing of a given order agreed with a second analysis for all 137 antiferromagnets in our tests, and r²SCAN overstated the largest splitting by 40% in the one metal that we set against photoemission (Yang et al., arXiv:2405.12575)."}, "notes": ["These values belong to the calculated collinear order, which may well not be the real one, and another order would have others.", "The remaining notes are on the crystal's structure and ground state.", "In our tests on oxides, the gap in r²SCAN with a U missed measured ones by 0.5 eV on average, and was about as often too wide as too narrow.", "r²SCAN+U can choose the wrong magnetic order, or give one to a crystal that really has none."], "caution": "Some of these results are doubtful; see the notes after them.", "structure": {"cell": {"a": 9.44, "b": 8.121, "c": 9.654, "beta": 101.47}, "sites": [["K", "4e", 0.1936, 0.083, 0.0804], ["Fe", "4e", 0.2097, 0.6566, 0.9346], ["H", "4e", 0.3962, 0.0899, 0.4995], ["B", "4e", 0.33, 0.0734, 0.6904], ["P", "4e", 0.0771, 0.5536, 0.2116], ["P", "4e", 0.4223, 0.7477, 0.7199], ["O", "4e", 0.0749, 0.5149, 0.8056], ["O", "4e", 0.0972, 0.6645, 0.0894], ["O", "4e", 0.1116, 0.6409, 0.3556], ["O", "4e", 0.1852, 0.0959, 0.7205], ["O", "4e", 0.3108, 0.0607, 0.5347], ["O", "4e", 0.3478, 0.6296, 0.8043], ["O", "4e", 0.3725, 0.7224, 0.5621], ["O", "4e", 0.4026, 0.571, 0.2633], ["O", "4e", 0.4105, 0.2228, 0.7392]], "relaxed_in": "r²SCAN+U (U = 2.5 eV on Fe)", "starting_structure": "a calculated one from the Materials Project"}, "values": {"is_altermagnet": true, "largest_spin_moment_within_a_sphere_μB": 4.05, "wave_type": "d", "mean_splitting_in_the_top_1_eV_of_filled_states_eV": 0.013, "mean_splitting_in_the_bottom_1_eV_of_empty_states_eV": 0.001, "largest_splitting_in_those_filled_states_eV": 0.081, "is_clearly_below_other_sorts_of_order": false, "best_other_order_less_best_altermagnet_meV_per_magnetic_atom": 0.3}, "ground_state": {"method": "r²SCAN+U", "program": "dft", "energy_above_hull_meV_per_atom": 0, "magnetic_order": "antiferromagnetic"}, "notes_on_the_results": {"notes": ["In the calculated order, spins are opposed in 2/3 of the Fe–Fe pairs at 5.06 Å and in none at 5.95 Å. The real crystal's pattern can be another.", "It is an altermagnet, of d-wave type. No translation or inversion takes one spin's atoms to the other's, but a twofold screw rotation does. So the two spins' bands are split, with a sign that changes across two surfaces through Γ. Of the orders that were searched, the best that isn't an altermagnet lies within 0.5 meV per Fe of it, which is too close to rank. That compares the best order of each sort on the structure and k-points of the search's rougher runs, and so leaves out what each gains by relaxing. An order that alternates from cell to cell is no altermagnet. For each of the 7 distinct ways to double the cell, the one that is most like this order was also run, with no atom moved from this order's own relaxed structure. The lowest of those, which alternates across the (100) planes, lies within 0.5 meV per Fe of it, which is too close to rank. The energy that is given for the best other order counts the lowest of the doubled cells too.", "The splittings leave out spin–orbit coupling, and are between each band and the same band of the other spin at its k-point. A mean splitting is over a mesh of 251 k-points that is skewed to keep off the planes where symmetry allows no splitting. The largest splitting found in the top 1 eV of the filled states is 0.081 eV, between −0.85 and −0.77 eV from the valence top, at a point near k = (0.2, 0.13, −0.45). Bands are paired in order of energy, which understates a splitting where they cross. Here k is in the reciprocal axes of the conventional cell."]}, "run_times": {"this_property": ["r²SCAN+U single point with band energies (60 atoms, 54 k-points, bands at 125 k-points, spin-polarised): 2.8 min on 16 vCPUs (AMD EPYC).", "r²SCAN+U single point, 8 runs (spin-polarised): from 44 s (60 atoms, 32 k-points) to 84 s (120 atoms, 16 k-points) on 16 vCPUs, summing to 9.4 min.", "Together these used 3.2 vCPU-hours."]}}